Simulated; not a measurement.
{"formula": "CaYMgGa", "space_group": "F-43m", "property": "plasma frequency and Fermi velocity", "method": {"name": "r²SCAN", "program": "The DFT code and BoltzTraP2 26.3.1", "known_error": "In our tests on 28 metals, its plasma frequencies missed the measured ones by 13% in the median and were mostly too high, most of all in the magnets Fe and FeSn, at 1.7 and 2.6 times the measured."}, "notes": ["BoltzTraP2 interpolated the bands from 3107 irreducible k-points. The sums over the Fermi surface are at 300 K, without spin–orbit coupling. The plasma frequency is Drude's, unscreened. All electrons are taken to have one mean free path λ, which isn't calculated. Correlations that make electrons heavier are left out."], "values": {"plasma_frequency_eV": 3.04, "rms_fermi_velocity_1e5_m_per_s": 4.73, "resistivity_times_mean_free_path_1e-16_ohm_m2": 26.8}, "structure": {"cell": {"a": 7.41}, "sites": [["Ca", "4a", 0, 0, 0], ["Y", "4b", 0.5, 0.5, 0.5], ["Mg", "4c", 0.25, 0.25, 0.25], ["Ga", "4d", 0.75, 0.75, 0.75]], "relaxed_in": "r²SCAN", "starting_structure": "a calculated one from the Alexandria database"}, "ground_state": {"method": "r²SCAN", "program": "dft", "energy_above_hull_meV_per_atom": 114, "magnetic_order": "none"}, "notes_on_the_results": {"notes": ["On their own k-mesh, these sums have 0.40 states per eV and atom at the Fermi level."]}, "run_times": {"this_property": ["r²SCAN single point with band energies, 9 runs (4 atoms, 432 k-points): from 8 s (bands at 35 k-points) to 29 s (bands at 320 k-points) on 4 vCPUs (AMD EPYC), summing to 3.0 min.", "r²SCAN single point with band energies, 2 runs (4 atoms, 432 k-points): 12 s (bands at 1,140 k-points) and 25 s (bands at 3,107 k-points) on 16 vCPUs (AMD EPYC).", "BoltzTraP2, band interpolation and Boltzmann transport, 6 runs (4 atoms, 3 bands): from 6 s (73 irreducible k-points) to 2.8 min (3,107 irreducible k-points) on 4 vCPUs (AMD EPYC), summing to 3.7 min.", "Together these used 37 vCPU-minutes."]}}